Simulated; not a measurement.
{"material": "YPd₃ on Ge(111)", "family": "metallic compounds on silicon and germanium", "design": {"semiconductor": "Ge", "face": "(111)", "contact": "YPd3"}, "name": "YPd₃ on Ge(111)", "semiconductor": "Ge", "semiconductor_face": "(111)", "contact": "YPd3", "contact_structure": "relaxed from COD 1522384", "contact_space_group": "Pm-3m", "spin": "none, so any magnetic order is left out", "terminating_element": null, "segregated_element": null, "method": "Periodic cells of alternating semiconductor and contact, each with two interfaces and its own orientation of the contact, which takes the strain. The learned potential PET-MAD chose each cell's endings and arrangement. Our DFT code then relaxed all but the semiconductor's middle in r²SCAN (PAW, 480 eV). A barrier joins r²SCAN's Fermi level to the bulk's HSE06 band edges through the electrostatic potential in that middle, with spin–orbit coupling in the valence edge. It and the interface energy are means of the cell's two interfaces. The interface energy is against the bulk semiconductor and the strained contact, whose strain energy is the learned potential's, at the chemical potentials given, and against the pure element for any added atoms. A relaxation has settled once its forces are under 0.12 eV/Å and the next step promises under 0.03 eV, or once they are under 0.35 eV/Å and two steps have gained under 0.03 eV.", "check_against_measurements": {"summary": "This method failed its comparison with measurements on such contacts. Against published barriers of 12 compound contacts on Si and Ge, half of them sputtered nitrides and most with one reading, it was 0.30 eV off (root mean square). The difference between two contacts was 0.36 eV off, which is worse than the 0.26 eV of predicting none, and had the right sign in only 7 of 18 pairs that differ by 0.2 eV or more. Three of the nitrides, including the worst miss, had an amorphous layer at the interface, which the calculation lacks, but it fails without them too. SiGe and interface energies are unchecked. So these values are this method's, and aren't known to be a real contact's.", "properties": {}}, "known_limit": "In the comparison with measurements, six of the seven contacts on Ge whose electron barriers were calculated under 0.35 eV measure 0.49 to 0.60 eV. So a low calculated electron barrier on Ge, or a high one for holes, is probably not a real contact's.", "notes": ["every interface is clean and at 0 K; the search lets the outer 3 to 4 Å of each crystal mix, which for a reactive metal can take up most or all of the contact, as that may be only 11 Å thick", "the search is short and can miss the lowest arrangement, and the barriers have no image lowering or band bending", "the k-mesh is shifted to leave out the zone's centre, so states at a band's very edge aren't sampled; a negative barrier means that the Fermi level lies in the band, and its size is rough", "VASP supplied the band edges' small steps from the k-mesh to the true extrema, and the spin–orbit shift"], "caution": "Some of these results are doubtful; see the notes after them.", "electron_barrier_eV": 0.52, "hole_barrier_eV": 0.13, "hse06_band_gap_eV": 0.65, "interface_energy_J_per_m2": 0.16, "values_are": "means over the cells", "cells_without_a_result": 0, "barrier_standard_error_eV": 0.1, "barrier_standard_error_is": "from the difference between a cell's two interfaces", "chemical_potentials_against_the_elements_eV": {"Ge": 0.0, "Y": -1.81, "Pd": -0.6}, "cells": [{"contact_face": "(111)", "contact_strains_percent": [5.9, 5.9], "area_angstrom2": 97.6, "formula": "Ge109Pd55Y21", "electron_barrier_eV": 0.43, "hole_barrier_eV": 0.22, "interface_energy_J_per_m2": -0.01, "rough_electron_barriers_at_the_semiconductors_upper_and_lower_faces_from_the_field_in_its_middle_eV": [0.33, 0.53], "depth_of_the_deepest_atom_whose_bonding_differs_from_the_bulks_angstrom": 4.1, "k_mesh": [4, 4, 1], "largest_force_eV_per_angstrom": 0.065, "relaxation_settled": true, "thickest_mixed_layer_angstrom": 4.1, "contact_atoms": 76, "contact_atoms_over_3.6_angstrom_from_the_semiconductors": 28, "structure_from_the_learned_potential": {"lattice_angstrom": [[-2.007, 10.427, 0.0], [-8.027, -6.951, 0.0], [3.86, -1.275, 39.062]], "species": ["Pd", "Pd", "Pd", "Pd", "Y", "Pd", "Pd", "Y", "Y", "Pd", "Pd", "Pd", "Ge", "Ge", "Pd", "Y", "Pd", "Pd", "Pd", "Y", "Pd", "Y", "Pd", "Pd", "Ge", "Pd", "Pd", "Ge", "Ge", "Ge", "Ge", "Ge", "Pd", "Ge", "Ge", "Ge", "Y", "Ge", "Ge", "Ge", "Ge", "Ge", "Ge", "Ge", "Ge", "Ge", "Ge", "Ge", "Ge", "Ge", "Ge", "Ge", "Ge", "Ge", "Ge", "Ge", "Ge", "Ge", "Ge", "Ge", "Ge", "Ge", "Ge", "Ge", "Ge", "Ge", "Ge", "Ge", "Ge", "Ge", "Ge", "Ge", "Ge", "Ge", "Ge", "Ge", "Ge", "Ge", "Ge", "Ge", "Ge", "Ge", "Ge", "Ge", "Ge", "Ge", "Ge", "Ge", "Ge", "Ge", "Ge", "Ge", "Ge", "Ge", "Ge", "Ge", "Ge", "Ge", "Ge", "Ge", "Ge", "Ge", "Ge", "Ge", "Ge", "Ge", "Ge", "Ge", "Ge", "Ge", "Ge", "Ge", "Ge", "Ge", "Ge", "Ge", "Ge", "Ge", "Ge", "Ge", "Ge", "Ge", "Y", "Ge", "Ge", "Ge", "Ge", "Ge", "Y", "Ge", "Pd", "Ge", "Ge", "Ge", "Ge", "Pd", "Pd", "Pd", "Pd", "Pd", "Y", "Y", "Pd", "Y", "Pd", "Pd", "Ge", "Ge", "Ge", "Pd", "Y", "Pd", "Pd", "Y", "Pd", "Pd", "Pd", "Pd", "Pd", "Y", "Pd", "Pd", "Pd", "Pd", "Y", "Y", "Y", "Pd", "Pd", "Pd", "Pd", "Pd", "Pd", "Pd", "Pd", "Pd", "Y", "Y", "Y", "Pd", "Pd", "Pd", "Pd", "Pd", "Pd"], "cartesian_positions_angstrom": [[-9.726, 2.079, -16.312], [-5.293, 4.846, -16.24], [-2.636, 5.386, -16.166], [-5.622, -2.864, -16.144], [-8.598, -3.702, -16.092], [-1.674, 0.523, -16.071], [-4.642, -0.134, -16.041], [-6.652, 2.114, -15.983], [-4.583, 8.005, -15.974], [-3.579, 2.644, -16.004], [-7.452, -0.787, -15.988], [-8.521, 4.538, -15.998], [-1.513, 7.106, -14.868], [-6.749, 5.841, -14.64], [-3.018, -0.249, -13.792], [-2.118, 10.171, -13.788], [-7.002, -4.274, -13.716], [-4.91, 1.645, -13.7], [-8.803, -1.976, -13.747], [-3.877, 4.636, -13.73], [-1.899, 2.323, -13.606], [-5.605, -1.531, -13.637], [-7.141, 3.653, -13.427], [-7.534, 0.692, -13.386], [-4.499, 8.062, -12.671], [-2.118, 7.227, -12.41], [-6.142, 6.215, -12.212], [-3.575, 2.392, -11.69], [-8.296, -4.333, -11.618], [-8.386, 2.261, -11.56], [-8.066, -1.09, -11.414], [-5.966, 3.925, -11.198], [-2.055, 4.306, -11.2], [-2.885, -0.133, -11.188], [-6.126, -3.086, -11.099], [-3.88, 6.156, -10.947], [-5.925, 0.944, -10.795], [-0.366, 0.253, -10.818], [-8.03, -0.063, -8.787], [-1.996, 3.568, -8.786], [-3.898, -0.062, -8.698], [-5.989, 3.528, -8.656], [-6.051, -3.432, -8.639], [-4.02, 6.906, -8.6], [-0.028, 0.03, -8.453], [-6.008, 1.14, -7.812], [-1.983, 8.073, -7.825], [-4.012, -2.341, -7.798], [-8.01, 4.665, -7.799], [-2.026, 1.265, -7.775], [-8.046, -2.305, -7.762], [-3.969, 4.619, -7.751], [-8.027, -2.317, -5.325], [-2.007, 8.11, -5.325], [-6.02, 1.158, -5.325], [-8.027, 4.634, -5.325], [-2.007, 1.158, -5.325], [-4.013, 4.634, -5.325], [-4.013, -2.317, -5.325], [-6.02, -1.158, -4.506], [-8.027, 2.317, -4.506], [-4.013, 2.317, -4.506], [-6.02, 5.793, -4.506], [-8.027, -4.634, -4.506], [-2.007, 5.793, -4.506], [-2.007, -1.158, -4.506], [-6.02, -1.158, -2.048], [-8.027, 2.317, -2.048], [-4.013, 2.317, -2.048], [-6.02, 5.793, -2.048], [-8.027, -4.634, -2.048], [-2.007, 5.793, -2.048], [-2.007, -1.158, -2.048], [-4.013, 0.0, -1.229], [-6.02, 3.476, -1.229], [-2.007, 3.476, -1.229], [-4.013, 6.951, -1.229], [-6.02, -3.476, -1.229], [-8.027, 0.0, -1.229], [-2.007, 10.427, -1.229], [-4.013, 0.0, 1.229], [-6.02, 3.476, 1.229], [-2.007, 3.476, 1.229], [-4.013, 6.951, 1.229], [-6.02, -3.476, 1.229], [-8.027, 0.0, 1.229], [0.0, 0.0, 1.229], [-2.007, 1.158, 2.048], [-4.013, 4.634, 2.048], [-8.027, -2.317, 2.048], [-2.007, 8.11, 2.048], [-4.013, -2.317, 2.048], [-6.02, 1.158, 2.048], [-8.027, 4.634, 2.048], [-2.007, 1.158, 4.506], [-4.013, 4.634, 4.506], [-8.027, -2.317, 4.506], [-2.007, 8.11, 4.506], [-4.013, -2.317, 4.506], [-6.02, 1.158, 4.506], [-8.027, 4.634, 4.506], [-8.027, -4.634, 5.325], [-2.007, 5.793, 5.325], [-6.02, -1.158, 5.325], [-8.027, 2.317, 5.325], [-2.007, -1.158, 5.325], [-4.013, 2.317, 5.325], [-6.02, 5.793, 5.325], [-6.026, 5.826, 7.756], [-2.002, -1.192, 7.761], [-6.042, -1.138, 7.758], [-4.02, 2.267, 7.766], [-8.053, 2.275, 7.792], [-1.982, 5.799, 7.838], [-8.04, -4.648, 7.877], [-3.999, -0.063, 8.586], [-4.027, 6.933, 8.616], [-5.955, 3.541, 8.604], [-5.977, -3.411, 8.673], [-2.094, 3.459, 8.669], [-0.096, -0.018, 8.776], [-7.977, -0.091, 8.874], [-7.738, 2.334, 10.674], [-3.882, -0.566, 11.008], [-4.096, 6.598, 11.075], [-5.431, -2.719, 11.059], [-2.967, 3.338, 11.065], [-5.375, 4.105, 11.132], [-8.169, -4.048, 11.24], [-0.923, 0.079, 11.252], [-1.926, 5.514, 11.658], [-7.502, -1.01, 11.67], [-1.861, 8.006, 11.803], [-5.308, 1.337, 11.826], [-7.784, 4.934, 11.948], [-2.234, -1.641, 12.466], [-5.935, 6.465, 12.767], [-2.824, 1.432, 12.77], [-7.351, 0.817, 13.471], [-6.448, 3.709, 13.71], [-5.269, -1.478, 13.843], [-3.464, 4.475, 13.851], [-8.337, -2.034, 13.882], [-9.539, 3.225, 13.916], [-6.546, -4.277, 13.926], [-2.209, 7.206, 14.057], [-0.984, 2.506, 14.281], [-5.069, 1.707, 14.345], [-4.51, 7.759, 14.756], [-7.735, 2.614, 16.074], [-6.662, 5.564, 16.078], [-6.766, -2.616, 16.194], [-5.768, 0.252, 16.201], [-2.727, 0.776, 16.115], [-4.689, 3.318, 16.188], [-1.798, 3.812, 16.223], [-2.668, 8.982, 16.212], [-7.756, -5.604, 16.224], [-3.598, 5.977, 16.276], [-8.61, -0.301, 16.246], [-4.089, -1.902, 16.424], [-1.124, 0.258, 18.412], [-5.107, 4.948, 18.465], [-6.99, -0.877, 18.491], [-6.105, 2.062, 18.481], [-8.106, -3.775, 18.499], [-4.112, 7.824, 18.479], [-4.057, -0.15, 18.525], [-8.023, 4.339, 18.381], [-1.98, 5.55, 18.501], [-3.052, 2.612, 18.405], [-5.152, -3.293, 18.518], [-9.086, 1.482, 18.407], [-4.276, 1.571, 20.703], [-6.412, -4.457, 20.701], [-2.375, 7.283, 20.728], [-9.439, 3.198, 20.671], [-3.351, 4.384, 20.698], [-5.363, -1.409, 20.782], [-7.568, 0.862, 20.671], [-1.422, 1.897, 20.68], [-5.458, 6.675, 20.724], [-6.367, 3.728, 20.749], [-8.363, -1.937, 20.73], [-2.42, -0.868, 20.752]]}, "structure_relaxed_in_r2scan": {"lattice_angstrom": [[-2.007, 10.427, 0.0], [-8.027, -6.951, 0.0], [3.876, -1.256, 39.014]], "species": ["Pd", "Pd", "Pd", "Pd", "Y", "Pd", "Pd", "Y", "Y", "Pd", "Pd", "Pd", "Ge", "Ge", "Pd", "Y", "Pd", "Pd", "Pd", "Y", "Pd", "Y", "Pd", "Pd", "Ge", "Pd", "Pd", "Ge", "Ge", "Ge", "Ge", "Ge", "Pd", "Ge", "Ge", "Ge", "Y", "Ge", "Ge", "Ge", "Ge", "Ge", "Ge", "Ge", "Ge", "Ge", "Ge", "Ge", "Ge", "Ge", "Ge", "Ge", "Ge", "Ge", "Ge", "Ge", "Ge", "Ge", "Ge", "Ge", "Ge", "Ge", "Ge", "Ge", "Ge", "Ge", "Ge", "Ge", "Ge", "Ge", "Ge", "Ge", "Ge", "Ge", "Ge", "Ge", "Ge", "Ge", "Ge", "Ge", "Ge", "Ge", "Ge", "Ge", "Ge", "Ge", "Ge", "Ge", "Ge", "Ge", "Ge", "Ge", "Ge", "Ge", "Ge", "Ge", "Ge", "Ge", "Ge", "Ge", "Ge", "Ge", "Ge", "Ge", "Ge", "Ge", "Ge", "Ge", "Ge", "Ge", "Ge", "Ge", "Ge", "Ge", "Ge", "Ge", "Ge", "Ge", "Ge", "Ge", "Ge", "Ge", "Y", "Ge", "Ge", "Ge", "Ge", "Ge", "Y", "Ge", "Pd", "Ge", "Ge", "Ge", "Ge", "Pd", "Pd", "Pd", "Pd", "Pd", "Y", "Y", "Pd", "Y", "Pd", "Pd", "Ge", "Ge", "Ge", "Pd", "Y", "Pd", "Pd", "Y", "Pd", "Pd", "Pd", "Pd", "Pd", "Y", "Pd", "Pd", "Pd", "Pd", "Y", "Y", "Y", "Pd", "Pd", "Pd", "Pd", "Pd", "Pd", "Pd", "Pd", "Pd", "Y", "Y", "Y", "Pd", "Pd", "Pd", "Pd", "Pd", "Pd"], "cartesian_positions_angstrom": [[-9.762, 2.075, -16.33], [-5.246, 4.862, -16.261], [-2.592, 5.409, -16.13], [-5.633, -2.917, -16.074], [-8.614, -3.738, -16.047], [-1.752, 0.482, -16.006], [-4.616, -0.167, -15.976], [-6.629, 2.106, -15.897], [-4.592, 7.968, -15.968], [-3.588, 2.646, -15.962], [-7.421, -0.822, -15.937], [-8.545, 4.489, -15.951], [-1.463, 7.145, -14.87], [-6.764, 5.718, -14.653], [-3.026, -0.308, -13.642], [-2.123, 10.165, -13.796], [-6.994, -4.268, -13.665], [-4.89, 1.634, -13.626], [-8.796, -1.991, -13.736], [-3.862, 4.64, -13.74], [-1.937, 2.327, -13.566], [-5.608, -1.515, -13.574], [-7.156, 3.602, -13.275], [-7.534, 0.686, -13.336], [-4.428, 7.868, -12.915], [-2.089, 7.163, -12.371], [-6.221, 6.253, -12.253], [-3.593, 2.532, -11.594], [-8.364, -4.348, -11.612], [-8.533, 2.227, -11.529], [-7.989, -1.052, -11.387], [-5.824, 4.056, -11.152], [-2.028, 4.379, -11.178], [-3.097, 0.05, -11.145], [-6.2, -3.157, -11.085], [-3.936, 6.256, -10.943], [-5.992, 1.08, -10.78], [-0.542, 0.245, -10.827], [-8.033, -0.068, -8.809], [-1.987, 3.57, -8.772], [-3.9, -0.025, -8.653], [-5.987, 3.53, -8.647], [-6.062, -3.447, -8.623], [-4.028, 6.905, -8.571], [-0.033, 0.01, -8.473], [-6.018, 1.134, -7.816], [-1.974, 8.062, -7.827], [-4.024, -2.334, -7.801], [-8.018, 4.651, -7.809], [-2.003, 1.272, -7.767], [-8.04, -2.301, -7.759], [-3.964, 4.605, -7.748], [-8.027, -2.317, -5.325], [-2.007, 8.11, -5.325], [-6.02, 1.158, -5.325], [-8.027, 4.634, -5.325], [-2.007, 1.158, -5.325], [-4.013, 4.634, -5.325], [-4.013, -2.317, -5.325], [-6.02, -1.158, -4.506], [-8.027, 2.317, -4.506], [-4.013, 2.317, -4.506], [-6.02, 5.793, -4.506], [-8.027, -4.634, -4.506], [-2.007, 5.793, -4.506], [-2.007, -1.158, -4.506], [-6.02, -1.158, -2.048], [-8.027, 2.317, -2.048], [-4.013, 2.317, -2.048], [-6.02, 5.793, -2.048], [-8.027, -4.634, -2.048], [-2.007, 5.793, -2.048], [-2.007, -1.158, -2.048], [-4.013, 0.0, -1.229], [-6.02, 3.476, -1.229], [-2.007, 3.476, -1.229], [-4.013, 6.951, -1.229], [-6.02, -3.476, -1.229], [-8.027, 0.0, -1.229], [-2.007, 10.427, -1.229], [-4.013, 0.0, 1.229], [-6.02, 3.476, 1.229], [-2.007, 3.476, 1.229], [-4.013, 6.951, 1.229], [-6.02, -3.476, 1.229], [-8.027, 0.0, 1.229], [0.0, 0.0, 1.229], [-2.007, 1.158, 2.048], [-4.013, 4.634, 2.048], [-8.027, -2.317, 2.048], [-2.007, 8.11, 2.048], [-4.013, -2.317, 2.048], [-6.02, 1.158, 2.048], [-8.027, 4.634, 2.048], [-2.007, 1.158, 4.506], [-4.013, 4.634, 4.506], [-8.027, -2.317, 4.506], [-2.007, 8.11, 4.506], [-4.013, -2.317, 4.506], [-6.02, 1.158, 4.506], [-8.027, 4.634, 4.506], [-8.027, -4.634, 5.325], [-2.007, 5.793, 5.325], [-6.02, -1.158, 5.325], [-8.027, 2.317, 5.325], [-2.007, -1.158, 5.325], [-4.013, 2.317, 5.325], [-6.02, 5.793, 5.325], [-6.046, 5.828, 7.75], [-2.02, -1.187, 7.761], [-6.077, -1.134, 7.762], [-4.035, 2.255, 7.763], [-8.069, 2.276, 7.804], [-1.987, 5.81, 7.826], [-8.053, -4.658, 7.87], [-4.026, -0.078, 8.595], [-4.032, 6.932, 8.608], [-5.966, 3.537, 8.558], [-6.004, -3.419, 8.649], [-2.103, 3.466, 8.62], [-0.107, -0.028, 8.772], [-8.003, -0.09, 8.906], [-7.691, 2.358, 10.706], [-3.912, -0.588, 11.02], [-4.035, 6.593, 11.062], [-5.447, -2.798, 11.028], [-2.957, 3.418, 10.996], [-5.364, 4.134, 11.049], [-8.203, -4.034, 11.288], [-0.847, 0.027, 11.242], [-1.861, 5.549, 11.606], [-7.435, -1.018, 11.702], [-1.83, 8.049, 11.803], [-5.278, 1.349, 11.888], [-7.75, 4.957, 11.948], [-2.232, -1.651, 12.452], [-5.864, 6.432, 12.778], [-2.72, 1.422, 12.616], [-7.404, 0.844, 13.519], [-6.436, 3.728, 13.74], [-5.249, -1.464, 13.807], [-3.386, 4.415, 13.813], [-8.322, -2.002, 13.889], [-9.488, 3.258, 13.937], [-6.494, -4.241, 13.912], [-2.205, 7.191, 14.041], [-0.935, 2.513, 14.272], [-5.124, 1.709, 14.393], [-4.492, 7.768, 14.744], [-7.731, 2.591, 16.102], [-6.702, 5.525, 16.108], [-6.726, -2.607, 16.181], [-5.761, 0.194, 16.194], [-2.719, 0.849, 16.102], [-4.686, 3.348, 16.184], [-1.751, 3.848, 16.213], [-2.687, 8.99, 16.193], [-7.732, -5.58, 16.235], [-3.621, 5.971, 16.244], [-8.631, -0.281, 16.259], [-4.04, -1.922, 16.408], [-1.132, 0.262, 18.404], [-5.107, 4.952, 18.466], [-6.965, -0.897, 18.47], [-6.07, 2.046, 18.47], [-8.077, -3.782, 18.504], [-4.088, 7.825, 18.491], [-4.019, -0.154, 18.496], [-8.017, 4.322, 18.412], [-1.995, 5.541, 18.489], [-3.041, 2.629, 18.388], [-5.115, -3.302, 18.504], [-9.102, 1.496, 18.412], [-4.234, 1.546, 20.7], [-6.411, -4.441, 20.706], [-2.393, 7.272, 20.735], [-9.451, 3.198, 20.664], [-3.363, 4.379, 20.678], [-5.331, -1.414, 20.732], [-7.583, 0.86, 20.636], [-1.416, 1.896, 20.676], [-5.436, 6.673, 20.735], [-6.366, 3.669, 20.767], [-8.34, -1.897, 20.7], [-2.41, -0.864, 20.769]]}}, {"contact_face": "(111)", "contact_strains_percent": [5.9, 5.9], "area_angstrom2": 97.6, "formula": "Ge98Pd54Y20", "electron_barrier_eV": 0.61, "hole_barrier_eV": 0.05, "interface_energy_J_per_m2": 0.33, "rough_electron_barriers_at_the_semiconductors_upper_and_lower_faces_from_the_field_in_its_middle_eV": [0.42, 0.79], "depth_of_the_deepest_atom_whose_bonding_differs_from_the_bulks_angstrom": 4.0, "k_mesh": [4, 4, 1], "largest_force_eV_per_angstrom": 0.067, "relaxation_settled": true, "thickest_mixed_layer_angstrom": 3.2, "contact_atoms": 74, "contact_atoms_over_3.6_angstrom_from_the_semiconductors": 40, "structure_from_the_learned_potential": {"lattice_angstrom": [[-2.007, 10.427, 0.0], [-8.027, -6.951, 0.0], [-2.641, 0.05, 37.044]], "species": ["Y", "Y", "Pd", "Pd", "Y", "Pd", "Pd", "Pd", "Pd", "Pd", "Pd", "Pd", "Ge", "Pd", "Pd", "Pd", "Pd", "Y", "Pd", "Pd", "Pd", "Pd", "Y", "Y", "Ge", "Ge", "Ge", "Pd", "Ge", "Ge", "Ge", "Pd", "Ge", "Ge", "Ge", "Ge", "Ge", "Ge", "Ge", "Ge", "Ge", "Ge", "Ge", "Ge", "Ge", "Ge", "Ge", "Ge", "Ge", "Ge", "Ge", "Ge", "Ge", "Ge", "Ge", "Ge", "Ge", "Ge", "Ge", "Ge", "Ge", "Ge", "Ge", "Ge", "Ge", "Ge", "Ge", "Ge", "Ge", "Ge", "Ge", "Ge", "Ge", "Ge", "Ge", "Ge", "Ge", "Ge", "Ge", "Ge", "Ge", "Ge", "Ge", "Ge", "Ge", "Ge", "Ge", "Ge", "Ge", "Ge", "Ge", "Ge", "Ge", "Ge", "Ge", "Ge", "Ge", "Ge", "Ge", "Ge", "Ge", "Ge", "Ge", "Ge", "Ge", "Ge", "Ge", "Ge", "Ge", "Ge", "Ge", "Ge", "Ge", "Ge", "Ge", "Ge", "Y", "Y", "Ge", "Ge", "Ge", "Ge", "Ge", "Ge", "Pd", "Y", "Pd", "Pd", "Y", "Y", "Pd", "Pd", "Pd", "Pd", "Pd", "Ge", "Pd", "Pd", "Pd", "Pd", "Pd", "Pd", "Pd", "Pd", "Y", "Y", "Pd", "Y", "Pd", "Pd", "Pd", "Y", "Y", "Y", "Pd", "Pd", "Pd", "Pd", "Pd", "Pd", "Pd", "Pd", "Pd", "Y", "Y", "Y", "Pd", "Pd", "Pd", "Pd", "Pd", "Pd"], "cartesian_positions_angstrom": [[-6.848, 4.073, -15.042], [-2.977, -0.586, -15.061], [-8.091, 1.305, -15.021], [-5.012, 1.772, -14.978], [-8.958, -1.804, -15.036], [-5.919, -1.245, -14.988], [-2.31, 2.376, -15.02], [-2.921, 7.628, -14.92], [-6.606, -3.922, -14.95], [-3.918, 4.698, -14.921], [-3.89, -3.388, -14.882], [-7.98, -6.856, -14.831], [-8.409, -4.6, -13.494], [-7.586, -0.429, -12.968], [-6.601, 2.208, -12.703], [-4.845, 0.039, -12.786], [-2.617, 5.93, -12.705], [-9.611, 1.757, -12.65], [-5.437, 5.468, -12.604], [-2.831, -2.141, -12.548], [-8.299, 4.597, -12.544], [-1.916, 0.581, -12.537], [-5.757, -2.882, -12.325], [-3.703, 2.995, -12.584], [-8.829, -1.354, -11.105], [-6.534, 0.479, -10.934], [-6.477, 3.955, -11.027], [-9.2, -3.782, -11.185], [-3.459, -0.384, -10.876], [-4.092, 6.638, -10.917], [-8.077, -6.004, -10.869], [-3.17, 9.051, -10.302], [-6.019, -3.419, -8.986], [-1.932, 3.438, -8.816], [-8.076, -0.151, -8.787], [-6.061, 3.519, -8.628], [-3.965, -0.039, -8.502], [-6.072, 1.134, -7.863], [-4.054, 6.939, -8.497], [-10.033, 3.564, -8.487], [-3.947, 4.561, -7.821], [-1.968, 8.095, -7.856], [-7.97, -2.417, -7.79], [-4.121, -2.381, -7.762], [-7.993, 4.789, -7.797], [-2.014, 1.228, -7.727], [-8.027, -2.317, -5.325], [-2.007, 8.11, -5.325], [-6.02, 1.158, -5.325], [-8.027, 4.634, -5.325], [-2.007, 1.158, -5.325], [-4.013, 4.634, -5.325], [-4.013, -2.317, -5.325], [-6.02, -1.158, -4.506], [-8.027, 2.317, -4.506], [-4.013, 2.317, -4.506], [-6.02, 5.793, -4.506], [-8.027, -4.634, -4.506], [-2.007, 5.793, -4.506], [-2.007, -1.158, -4.506], [-6.02, -1.158, -2.048], [-8.027, 2.317, -2.048], [-4.013, 2.317, -2.048], [-6.02, 5.793, -2.048], [-8.027, -4.634, -2.048], [-2.007, 5.793, -2.048], [-2.007, -1.158, -2.048], [-4.013, 0.0, -1.229], [-6.02, 3.476, -1.229], [-2.007, 3.476, -1.229], [-4.013, 6.951, -1.229], [-6.02, -3.476, -1.229], [-8.027, 0.0, -1.229], [-2.007, 10.427, -1.229], [-4.013, 0.0, 1.229], [-6.02, 3.476, 1.229], [-2.007, 3.476, 1.229], [-4.013, 6.951, 1.229], [-6.02, -3.476, 1.229], [-8.027, 0.0, 1.229], [0.0, 0.0, 1.229], [-2.007, 1.158, 2.048], [-4.013, 4.634, 2.048], [-8.027, -2.317, 2.048], [-2.007, 8.11, 2.048], [-4.013, -2.317, 2.048], [-6.02, 1.158, 2.048], [-8.027, 4.634, 2.048], [-2.007, 1.158, 4.506], [-4.013, 4.634, 4.506], [-8.027, -2.317, 4.506], [-2.007, 8.11, 4.506], [-4.013, -2.317, 4.506], [-6.02, 1.158, 4.506], [-8.027, 4.634, 4.506], [-8.027, -4.634, 5.325], [-2.007, 5.793, 5.325], [-6.02, -1.158, 5.325], [-8.027, 2.317, 5.325], [-2.007, -1.158, 5.325], [-4.013, 2.317, 5.325], [-6.02, 5.793, 5.325], [-6.007, -1.195, 7.697], [-4.056, 2.358, 7.758], [-1.958, -1.224, 7.808], [-8.102, -4.607, 7.787], [-8.067, 2.286, 7.835], [-6.019, 5.764, 7.827], [-2.011, 5.688, 7.832], [-4.027, 0.031, 8.48], [-7.973, -0.065, 8.645], [-6.075, 3.441, 8.686], [-5.992, -3.446, 8.687], [-8.007, -6.886, 8.761], [-2.135, 3.389, 8.806], [-3.993, 6.787, 8.81], [-8.178, -3.018, 10.745], [-2.216, -1.606, 10.812], [-4.514, 0.322, 10.901], [-6.98, -0.202, 10.999], [-5.23, -2.172, 11.015], [-6.275, 3.407, 11.172], [-7.878, -6.291, 11.251], [-3.573, 6.016, 11.957], [-5.977, 1.447, 12.686], [-2.819, 1.882, 12.876], [-8.047, 3.538, 12.82], [-4.782, 4.097, 12.936], [-9.021, 0.635, 13.0], [-4.837, -4.189, 13.025], [-7.919, -4.533, 13.048], [-1.763, 4.64, 13.022], [-6.977, -1.816, 13.026], [-3.964, -0.98, 13.105], [-0.919, -0.447, 13.17], [-4.12, 7.918, 13.81], [-4.538, 2.375, 15.173], [-7.539, 1.848, 15.172], [-1.586, 2.951, 15.263], [-8.564, -1.093, 15.256], [-6.622, -3.414, 15.274], [-6.559, 4.606, 15.245], [-2.604, 0.255, 15.307], [-3.888, -2.998, 15.402], [-3.543, 5.282, 15.344], [-5.653, -0.427, 15.345], [-2.258, 8.148, 15.428], [-7.537, -6.252, 15.43], [-5.296, -2.156, 17.598], [-3.24, 3.494, 17.542], [-9.21, 2.459, 17.625], [-8.255, -2.852, 17.54], [-6.215, 2.926, 17.515], [-2.239, -1.671, 17.485], [-4.23, 0.674, 17.565], [-2.24, 6.4, 17.593], [-6.137, -5.094, 17.557], [-7.344, 0.097, 17.533], [-5.226, 5.828, 17.57], [-1.276, 1.259, 17.589], [-7.847, -4.576, 19.791], [-5.972, 1.18, 19.765], [-3.933, 7.05, 19.812], [-2.916, 1.852, 19.9], [-8.972, 0.657, 19.846], [-4.897, -3.92, 19.85], [-6.971, -1.676, 19.795], [-4.917, 4.136, 19.795], [-0.949, -0.445, 19.807], [-1.894, 4.666, 19.811], [-7.823, 3.574, 19.815], [-3.836, -1.044, 19.829]]}, "structure_relaxed_in_r2scan": {"lattice_angstrom": [[-2.007, 10.427, 0.0], [-8.027, -6.951, 0.0], [-2.652, 0.04, 37.042]], "species": ["Y", "Y", "Pd", "Pd", "Y", "Pd", "Pd", "Pd", "Pd", "Pd", "Pd", "Pd", "Ge", "Pd", "Pd", "Pd", "Pd", "Y", "Pd", "Pd", "Pd", "Pd", "Y", "Y", "Ge", "Ge", "Ge", "Pd", "Ge", "Ge", "Ge", "Pd", "Ge", "Ge", "Ge", "Ge", "Ge", "Ge", "Ge", "Ge", "Ge", "Ge", "Ge", "Ge", "Ge", "Ge", "Ge", "Ge", "Ge", "Ge", "Ge", "Ge", "Ge", "Ge", "Ge", "Ge", "Ge", "Ge", "Ge", "Ge", "Ge", "Ge", "Ge", "Ge", "Ge", "Ge", "Ge", "Ge", "Ge", "Ge", "Ge", "Ge", "Ge", "Ge", "Ge", "Ge", "Ge", "Ge", "Ge", "Ge", "Ge", "Ge", "Ge", "Ge", "Ge", "Ge", "Ge", "Ge", "Ge", "Ge", "Ge", "Ge", "Ge", "Ge", "Ge", "Ge", "Ge", "Ge", "Ge", "Ge", "Ge", "Ge", "Ge", "Ge", "Ge", "Ge", "Ge", "Ge", "Ge", "Ge", "Ge", "Ge", "Ge", "Ge", "Ge", "Ge", "Y", "Y", "Ge", "Ge", "Ge", "Ge", "Ge", "Ge", "Pd", "Y", "Pd", "Pd", "Y", "Y", "Pd", "Pd", "Pd", "Pd", "Pd", "Ge", "Pd", "Pd", "Pd", "Pd", "Pd", "Pd", "Pd", "Pd", "Y", "Y", "Pd", "Y", "Pd", "Pd", "Pd", "Y", "Y", "Y", "Pd", "Pd", "Pd", "Pd", "Pd", "Pd", "Pd", "Pd", "Pd", "Y", "Y", "Y", "Pd", "Pd", "Pd", "Pd", "Pd", "Pd"], "cartesian_positions_angstrom": [[-6.858, 4.108, -15.055], [-2.97, -0.587, -15.073], [-8.065, 1.295, -15.007], [-4.976, 1.808, -14.978], [-8.957, -1.775, -15.014], [-5.921, -1.223, -14.977], [-2.235, 2.363, -15.011], [-2.927, 7.633, -14.904], [-6.626, -3.9, -14.948], [-3.906, 4.707, -14.901], [-3.888, -3.401, -14.882], [-7.96, -6.824, -14.834], [-8.372, -4.605, -13.443], [-7.538, -0.416, -12.942], [-6.574, 2.256, -12.719], [-4.79, 0.083, -12.818], [-2.625, 5.961, -12.681], [-9.593, 1.783, -12.676], [-5.452, 5.478, -12.582], [-2.82, -2.133, -12.554], [-8.293, 4.625, -12.529], [-1.934, 0.619, -12.562], [-5.733, -2.866, -12.32], [-3.675, 3.038, -12.607], [-8.836, -1.28, -11.084], [-6.429, 0.513, -10.968], [-6.474, 3.957, -11.011], [-9.188, -3.738, -11.16], [-3.437, -0.401, -10.893], [-4.102, 6.649, -10.893], [-8.103, -5.994, -10.858], [-3.134, 9.068, -10.321], [-6.056, -3.412, -9.003], [-1.943, 3.427, -8.796], [-8.13, -0.184, -8.753], [-6.09, 3.494, -8.615], [-3.985, -0.069, -8.518], [-6.098, 1.102, -7.872], [-4.091, 6.898, -8.475], [-10.037, 3.543, -8.474], [-3.96, 4.527, -7.813], [-1.998, 8.068, -7.834], [-7.989, -2.44, -7.769], [-4.149, -2.403, -7.762], [-8.01, 4.792, -7.799], [-2.029, 1.205, -7.735], [-8.027, -2.317, -5.325], [-2.007, 8.11, -5.325], [-6.02, 1.158, -5.325], [-8.027, 4.634, -5.325], [-2.007, 1.158, -5.325], [-4.013, 4.634, -5.325], [-4.013, -2.317, -5.325], [-6.02, -1.158, -4.506], [-8.027, 2.317, -4.506], [-4.013, 2.317, -4.506], [-6.02, 5.793, -4.506], [-8.027, -4.634, -4.506], [-2.007, 5.793, -4.506], [-2.007, -1.158, -4.506], [-6.02, -1.158, -2.048], [-8.027, 2.317, -2.048], [-4.013, 2.317, -2.048], [-6.02, 5.793, -2.048], [-8.027, -4.634, -2.048], [-2.007, 5.793, -2.048], [-2.007, -1.158, -2.048], [-4.013, 0.0, -1.229], [-6.02, 3.476, -1.229], [-2.007, 3.476, -1.229], [-4.013, 6.951, -1.229], [-6.02, -3.476, -1.229], [-8.027, 0.0, -1.229], [-2.007, 10.427, -1.229], [-4.013, 0.0, 1.229], [-6.02, 3.476, 1.229], [-2.007, 3.476, 1.229], [-4.013, 6.951, 1.229], [-6.02, -3.476, 1.229], [-8.027, 0.0, 1.229], [0.0, 0.0, 1.229], [-2.007, 1.158, 2.048], [-4.013, 4.634, 2.048], [-8.027, -2.317, 2.048], [-2.007, 8.11, 2.048], [-4.013, -2.317, 2.048], [-6.02, 1.158, 2.048], [-8.027, 4.634, 2.048], [-2.007, 1.158, 4.506], [-4.013, 4.634, 4.506], [-8.027, -2.317, 4.506], [-2.007, 8.11, 4.506], [-4.013, -2.317, 4.506], [-6.02, 1.158, 4.506], [-8.027, 4.634, 4.506], [-8.027, -4.634, 5.325], [-2.007, 5.793, 5.325], [-6.02, -1.158, 5.325], [-8.027, 2.317, 5.325], [-2.007, -1.158, 5.325], [-4.013, 2.317, 5.325], [-6.02, 5.793, 5.325], [-6.028, -1.202, 7.701], [-4.066, 2.336, 7.746], [-1.963, -1.217, 7.823], [-8.108, -4.601, 7.787], [-8.076, 2.284, 7.833], [-6.022, 5.769, 7.827], [-2.015, 5.682, 7.829], [-4.042, 0.007, 8.468], [-7.985, -0.072, 8.646], [-6.077, 3.428, 8.66], [-5.996, -3.449, 8.684], [-8.002, -6.879, 8.769], [-2.16, 3.377, 8.788], [-3.987, 6.781, 8.809], [-8.22, -3.019, 10.695], [-2.176, -1.616, 10.814], [-4.502, 0.32, 10.905], [-6.983, -0.176, 11.014], [-5.26, -2.182, 11.022], [-6.24, 3.409, 11.139], [-7.797, -6.273, 11.243], [-3.596, 6.021, 11.98], [-5.931, 1.449, 12.705], [-2.821, 1.869, 12.94], [-8.004, 3.528, 12.828], [-4.789, 4.084, 12.927], [-8.998, 0.648, 13.03], [-4.839, -4.214, 13.03], [-7.931, -4.527, 13.027], [-1.768, 4.657, 13.0], [-6.965, -1.808, 12.99], [-3.987, -0.954, 13.097], [-0.86, -0.451, 13.133], [-4.147, 7.988, 13.848], [-4.542, 2.381, 15.184], [-7.507, 1.857, 15.172], [-1.572, 2.96, 15.261], [-8.547, -1.09, 15.242], [-6.647, -3.4, 15.256], [-6.558, 4.606, 15.256], [-2.586, 0.214, 15.286], [-3.908, -2.997, 15.4], [-3.536, 5.265, 15.345], [-5.636, -0.433, 15.354], [-2.254, 8.168, 15.421], [-7.539, -6.242, 15.423], [-5.29, -2.158, 17.605], [-3.24, 3.51, 17.54], [-9.209, 2.451, 17.618], [-8.266, -2.841, 17.556], [-6.213, 2.939, 17.54], [-2.239, -1.654, 17.525], [-4.223, 0.674, 17.55], [-2.245, 6.409, 17.576], [-6.139, -5.075, 17.544], [-7.338, 0.101, 17.524], [-5.205, 5.834, 17.561], [-1.264, 1.257, 17.573], [-7.857, -4.561, 19.787], [-5.957, 1.195, 19.766], [-3.926, 7.033, 19.819], [-2.906, 1.842, 19.847], [-8.959, 0.655, 19.83], [-4.889, -3.928, 19.84], [-6.979, -1.69, 19.798], [-4.903, 4.141, 19.812], [-0.941, -0.452, 19.81], [-1.919, 4.676, 19.819], [-7.824, 3.589, 19.812], [-3.834, -1.046, 19.836]]}}], "notes_on_the_results": {"notes": ["the chemical potentials given are in the middle of the range that the two crystals allow; the search could add or remove atoms at those, as if from a reservoir, and the interface energy includes what that gained; had the two crystals been their only source, with pure elements left over, the same cells would give about 0.5 J/m², or less if those elements reacted in turn", "at hole barriers under 0.02 eV the Fermi level is inside r²SCAN's own valence band, whose holes may hold the barrier up", "in all of its cells the two crystals have mixed, so the interface isn't abrupt: the barrier there is that of the mixed layer found, and not of the contact's own crystal and face, and the interface energy includes the heat of that reaction, as far as this thin cell and short search let it go"]}, "run_times": ["structure search with the learned potential PET-MAD, 2 runs (172 to 185 atoms): 503 to 1,013 s each on 16 vCPUs (AMD EPYC, Intel Xeon).", "r²SCAN relaxation in our DFT code (185 atoms): 343 s on 60 vCPUs (AMD EPYC).", "r²SCAN single point in our DFT code (185 atoms): 946 s on 60 vCPUs (AMD EPYC).", "r²SCAN relaxation in our DFT code (172 atoms): 964 s on 16 vCPUs (Intel Xeon).", "r²SCAN single point in our DFT code (172 atoms): 282 s on 60 vCPUs (AMD EPYC)."]}